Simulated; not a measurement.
{"formula": "BaHgSe2", "space_group": "Pmc2_1", "property": "point defect", "of": {"defect": "Se vacancy", "site": ["Se", "2a", 0, 0.2263, 0.621]}, "method": {"name": "r²SCAN+rVV10 supercell at one k-point, searched from several starting structures in PBEsol, corrected for its size, and set against HSE06's band edges", "program": "VASP 6.6.1, with our DFT code for the band edges and the permittivity, and pydefect 0.10.1 for the correction", "known_error": "Seven anion vacancies' levels were 0.6 eV from measured ones on average; formation energies were 0.5 eV off for Schottky and Frenkel pairs, nearly all in halides, and a like calculation of neutral oxygen vacancies was 0.8 eV off."}, "notes": ["Charges from +2 to −2 were calculated, in a supercell of 64 atoms whose images lie 11.6 Å apart. There, at one mean-value k-point, away from Γ, VASP relaxed 15 defect structures with PBEsol, and then, with r²SCAN+rVV10, the best at each charge that the defect held. A relaxation stops, often at its first step in the second functional, once it is predicted to gain under 4 meV more in the first or 8 meV in the second, and that gain is counted. One that runs out of steps may have up to 50 meV left. The size correction (after Kumagai and Oba) uses a static permittivity of 13.6 to 16.4 by axis. Of three sites it is on the one that is lowest at a charge of +2, by 0.29 and 0.82 eV in PBEsol. Its other charges were started only there, and on another site its levels may differ. Of the four sites that Se has, only three were calculated.", "The remaining notes are on the crystal's structure and ground state.", "Without spin–orbit coupling, a narrow gap in r²SCAN+rVV10 of a compound of Sb, Te, Hg or Tl can be too wide as well as too narrow."], "values": {"host_band_gap_eV": 1.56, "stable_charges": [2, 0, -2], "further_charges_may_be_stable": true, "transition_levels": [{"charges": "+2/0", "above_valence_band_eV": 1.01, "below_conduction_band_eV": 0.56}, {"charges": "0/-2", "above_valence_band_eV": 1.12, "below_conduction_band_eV": 0.45}], "formation_energy_with_fermi_level_at_valence_band_top_eV": {"+2": -0.51, "+1": 0.75, "0": 1.5, "-1": 2.68, "-2": 3.73}, "formation_energy_with_fermi_level_in_mid_gap_eV": 1.05, "growth_for_these_energies": {"favours_the_defect": "most", "chemical_potentials_from_elements_at_0_K_eV": {"Se": -0.63}, "in_equilibrium_with": ["elemental Hg", "solid Ba₂HgSe₃ (structure by analogy)"]}, "opposite_growth": {"chemical_potentials_from_elements_at_0_K_eV": {"Se": -0.12}, "in_equilibrium_with": ["solid HgSe from the Materials Project", "solid Ba₂HgSe₅ (structure by analogy)"], "adds_to_formation_energy_eV": 0.51}, "capture_of_a_carrier": {"charge_before": 1, "captures": "electron", "zero_phonon_line_eV": 0.81, "relaxation_energy_eV": 0.52, "mean_phonon_energy_meV": null, "huang_rhys_factor": null, "classical_barrier_to_nonradiative_capture_eV": null, "emission_peak_if_radiative_eV": null, "emission_width_at_300_K_eV": null}}, "structure": {"cell": {"a": 4.374, "b": 14.906, "c": 7.608}, "sites": [["Ba", "2a", 0, 0.1012, 0], ["Ba", "2a", 0, 0.3916, 0.3201], ["Hg", "2b", 0.5, 0.1433, 0.5066], ["Hg", "2b", 0.5, 0.3515, 0.8395], ["Se", "2a", 0, 0.2263, 0.621], ["Se", "2b", 0.5, 0.0164, 0.2755], ["Se", "2b", 0.5, 0.2603, 0.1116], ["Se", "2b", 0.5, 0.4701, 0.6113]], "relaxed_in": "r²SCAN+rVV10", "starting_structure": "a measured one from the Crystallography Open Database"}, "ground_state": {"method": "r²SCAN+rVV10", "program": "our DFT code", "energy_above_hull_meV_per_atom": 0, "magnetic_order": "none"}, "notes_on_the_results": {"notes": ["Aligned by the mean electrostatic potential, HSE06's valence-band top lies 0.25 eV below r²SCAN+rVV10's, and its conduction-band bottom 0.16 eV above r²SCAN+rVV10's, whose gap is 1.15 eV with the supercell's settings. These values leave out spin–orbit coupling, which narrows the ground state's gap by 0.08 eV. Unless it is said below, a deep level stays put while those edges move, so its depth changes by that edge's shift.", "The level (+2/0) takes more than one electron at once (negative U), and there the charge +1 lies 0.26 eV higher. The level (0/−2) takes more than one electron at once, but there the charge −1 lies 0.07 eV higher, so near that a negative U isn't shown.", "At a charge of +2, its 2 nearest Hg (at first 2.66 Å away) move about 0.9 Å outwards. At a charge of 0, its 2 nearest Hg (at first 2.66 Å away) move by 0.5 to 0.8 Å inwards. At a charge of −2, its 2 nearest Hg (at first 2.66 Å away) move about 0.85 Å inwards.", "At a charge of +1 the defect can capture an electron from the conduction-band bottom, which frees 0.81 eV. The atoms then rearrange, by 29.1 amu^½ Å in mass-weighted distance, and give 0.52 eV to phonons, so the emission peaks at 0.30 eV. Of that relaxation, 0.09 eV is the correction for the cell's size, mostly for the ions' polarisation beyond it. The motion and its forces are only those within the cell. An atom moves by 1.5 Å or more, so that distance is too long if a like site lies nearer. By the forces that set off that motion, the phonons' mean energy is 11 meV, and so the Huang–Rhys factor is 46. That makes the band 0.18 eV wide at half its height in the cold, and 0.39 eV at 300 K. The two states' parabolas cross 0.04 eV up, which is the classical barrier to capture without light. Any error in HSE06's gap passes into these energies. This capture is at the level (+1/0), 0.75 eV above the valence-band top and 0.81 eV below the conduction-band bottom. That isn't among the levels above, since the state at a charge of +1 misses being stable by 0.26 eV where it comes nearest. In that state, with one unpaired electron and 66% of the atoms' spin on one Hg and two Se, its 2 nearest Hg (at first 2.66 Å away) move by up to 0.9 Å outwards and 0.1 Å inwards. One pair of parabolas doesn't describe so long a move, so the phonons' energy, the Huang–Rhys factor and the barrier can't be trusted. By these energies so much of what the capture frees goes to phonons that it would hardly give light, so its peak and width are only for information. In our tests in GaN, this method's emission peaks were 0.15 to 0.9 eV too low.", "With the Fermi level less than 0.26 eV above the valence-band top its energy is below zero, so it would form until it had pushed the Fermi level back."]}, "run_times": {"this_property": ["Our DFT code, r²SCAN single point, 2 runs (16 atoms): 19 s (24 k-points) and 53 s (80 k-points) on 4 vCPUs (AMD EPYC).", "Our DFT code, r²SCAN single point with band energies (16 atoms, 24 k-points, bands at 44 k-points): 22 s on 16 vCPUs (Intel Xeon).", "Our DFT code, r²SCAN single point with band energies, 2 runs (16 atoms, 24 k-points): 22 s (bands at 7 k-points) and 26 s (bands at 8 k-points) on 4 vCPUs (AMD EPYC).", "Our DFT code, HSE06 single point with band energies (16 atoms, 30 k-points, bands at 2 k-points): 3.6 min on 32 vCPUs (Intel Xeon).", "Our DFT code, r²SCAN single point with band energies (16 atoms, 40 k-points, bands at 4 k-points): 28 s on 4 vCPUs (AMD EPYC).", "Our DFT code, r²SCAN DFPT Γ-point phonons, permittivity and Born charges with their ground state (16 atoms, 60 k-points, 180-point k-mesh for the density and further k-points of its own for the field's response): 4.5 min on 16 vCPUs (AMD EPYC).", "pydefect, finite-size charge corrections, 17 runs: 2 to 4 s each on 4 vCPUs (AMD EPYC), summing to 43 s.", "Its runs, timed or not, include those on the perfect crystal, and any on an element, but not those behind its hull of competing phases."]}}